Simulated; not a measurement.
{"formula": "Ba2LaGaS5", "space_group": "Cmc2_1", "property": "electric field gradients and quadrupole couplings", "method": {"name": "r²SCAN+rVV10", "program": "dft", "known_error": "In our tests on 74 crystals, 83 quadrupole couplings of various elements lay typically 10% from the measured ones, and within 25% four times in five, though small ones can be far off."}, "notes": ["The gradients are for atoms at rest. Vzz is the tensor's principal value of largest size. A coupling is the size of eQVzz/h, for the isotope's tabulated quadrupole moment Q (Stone, IAEA, INDC(NDS)-0833, 2021). A site's number counts its element's sites in the structure's order.", "The remaining notes are on the crystal's structure and ground state.", "The gap in r²SCAN+rVV10 is typically 20 to 30% too narrow, by our tests."], "caution": "Some of these results are doubtful; see the notes after them.", "values": {"sites": {"Ba1": {"Vzz_1e21_V_per_m2": -5.23, "asymmetry": 0.5, "isotope": "137Ba", "quadrupole_coupling_size_MHz": 29.8, "highest_NQR_line_MHz": 15.5}, "Ba2": {"Vzz_1e21_V_per_m2": 6.23, "asymmetry": 0.65, "isotope": "137Ba", "quadrupole_coupling_size_MHz": 35.6, "highest_NQR_line_MHz": 19.0}, "La": {"Vzz_1e21_V_per_m2": 3.67, "asymmetry": 0.1, "isotope": "139La", "quadrupole_coupling_size_MHz": 18.3, "highest_NQR_line_MHz": 3.91}, "Ga": {"Vzz_1e21_V_per_m2": -6.24, "asymmetry": 0.12, "Vzz_axis": "at 16° to its shortest bond (to S)", "isotope": "69Ga", "quadrupole_coupling_size_MHz": 25.8, "highest_NQR_line_MHz": 12.9}, "S1": {"Vzz_1e21_V_per_m2": 12.8, "asymmetry": 0.59, "isotope": "33S", "quadrupole_coupling_size_MHz": 21.4, "highest_NQR_line_MHz": 11.3}, "S2": {"Vzz_1e21_V_per_m2": 0.77, "asymmetry": 0.73, "isotope": "33S", "quadrupole_coupling_size_MHz": 1.3, "highest_NQR_line_MHz": 0.703}, "S3": {"Vzz_1e21_V_per_m2": 8.68, "asymmetry": 0.07, "isotope": "33S", "quadrupole_coupling_size_MHz": 14.6, "highest_NQR_line_MHz": 7.28}, "S4": {"Vzz_1e21_V_per_m2": -1.58, "asymmetry": 0.91, "isotope": "33S", "quadrupole_coupling_size_MHz": 2.64, "highest_NQR_line_MHz": 1.49}, "S5": {"Vzz_1e21_V_per_m2": 11.1, "asymmetry": 0.08, "isotope": "33S", "quadrupole_coupling_size_MHz": 18.7, "highest_NQR_line_MHz": 9.36}}}, "structure": {"cell": {"a": 4.136, "b": 18.152, "c": 13.063}, "sites": [["Ba", "4a", 0, 0.1162, 0], ["Ba", "4a", 0, 0.1275, 0.3474], ["La", "4a", 0, 0.1974, 0.6518], ["Ga", "4a", 0, 0.4483, 0.2679], ["S", "4a", 0, 0.0306, 0.6757], ["S", "4a", 0, 0.297, 0.0056], ["S", "4a", 0, 0.3243, 0.31], ["S", "4a", 0, 0.3486, 0.672], ["S", "4a", 0, 0.494, 0.9172]], "relaxed_in": "r²SCAN+rVV10", "starting_structure": "a guess, made by putting other elements into a known structure and scaling its cell"}, "ground_state": {"method": "r²SCAN+rVV10", "program": "dft", "energy_above_hull_meV_per_atom": 44, "magnetic_order": "none"}, "notes_on_the_results": {"notes": ["Among the atoms of Ga, Vzz lies along 2 different directions.", "By Löwdin's projections, Ga's p orbital along the axis of Vzz holds 0.60 electrons, and the two across it 0.56 each on average. These counts move charge from anions to cations, so they compare only between sites with like neighbours, and to about 0.03 electron. In our tests an imbalance of under 0.2 electron followed the gradient poorly.", "Where the asymmetry is near 1, Vzz's sign and axis say little.", "The remaining notes are on the crystal's structure and ground state.", "The crystal's relaxation moved far from the starting structure.", "The crystal lies 44 meV per atom above another structure of this formula, one from our own calculations in space group Ima2."]}, "run_times": {"this_property": ["r²SCAN+rVV10 single point with electric field gradients (18 atoms, 80 k-points): 20 s on 16 vCPUs (AMD EPYC).", "r²SCAN+rVV10 single point (18 atoms, 80 k-points): 19 s on 16 vCPUs (AMD EPYC).", "Together these used 10 vCPU-minutes."]}}